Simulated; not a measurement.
{"material": "amorphous Ge₄₄Te₅₆ oxide", "family": "optical oxide films and glasses", "design": {"base": "Te", "second": "Ge", "second_percent": 44, "third": null, "third_percent": 0, "fourth": null, "fourth_percent": 0}, "nominal_atomic_percent": {"Ge": 14.67, "O": 66.67, "Te": 18.67}, "method": "One cell of this glass, which learned potentials quenched from the melt and DFT then relaxed. One cell's values scatter about the glass's. Springs kept the hot anions from pairing. So fast a quench leaves more disorder than a real glass has, and the composition may really crystallise or unmix. VASP then calculated the cells in r²SCAN+rVV10 at one k-point, without spin. A cell counts as relaxed if no force is over 0.15 eV/Å. A learned potential proposes how the ions follow a strain or a field, and directions in which it slides are pinned. That can leave one cell's modulus a fifth too high. The moduli are Voigt's averages, an upper bound. Neighbours are counted within 1.32 times the cation's usual distance to its three nearest anions, and their means are over the cations. The mean bond length averages each kind of bond's median. The formation energy is from the elements' crystals and molecules, whose runs had their own cutoff and k-meshes, with no correction. The electrons' responses are plain r²SCAN's. The spectrum is of independent electrons on a finer mesh, with the empty bands raised by HSE06's shift. Tauc's line is fitted where α is 30,000 to 200,000 per cm, and no gap is given where it ends well below the cells' lowest transitions. The index is at 633 nm, from ε∞ in a finite field, with that spectrum's dispersion.", "check_against_measurements": {"summary": "Against measurements on dense films and bulk glasses of oxides and oxynitrides, this method's mean error, and its root-mean-square error in a change, were: density 1% low and 5% (45 cases); Young's modulus 18% low and 21% (29 cases); index 1% high and 3% (34 cases); dielectric constant κ 3% low and 37% (76 cases); Tauc gap 13% low and 23% (31 cases, and 1 with no value). Over amorphous materials of all sorts, they were 1% high and 2% for 50 bond lengths, and 1% high and 13% for 53 coordination numbers. No formation energy or thermal conductivity was compared.", "properties": {"density": {"bar": "met", "least_change_taken_as_resolved": "12%"}, "Young's modulus": {"bar": "missed, with an error in a change of 21% (23% among films), against a bar of 11% and 64% for predicting no change", "least_change_taken_as_resolved": "26%"}, "refractive index": {"bar": "missed, with an error in a change of 4.1% among films, against a bar of 3.5% and 19% for predicting no change", "least_change_taken_as_resolved": "7%"}, "dielectric constant κ": {"bar": "missed, with an error in a change of 37% (45% among films), against a bar of 15% and 90% for predicting no change", "least_change_taken_as_resolved": "57%"}, "Tauc gap": {"bar": "missed, with an error in a change of 23%, against a bar of 9% and 39% for predicting no change", "least_change_taken_as_resolved": "26%"}, "mean bond length": {"bar": "missed, with an error in a change of 2.7% among films, against a bar of 2% and 22% for predicting no change", "least_change_taken_as_resolved": "4%"}, "mean coordination number": {"bar": "missed, with an error in a change of 13% (15% among films), against a bar of 10% and 69% for predicting no change", "least_change_taken_as_resolved": "17%"}}}, "atoms_in_the_cell": {"Ge": 15, "O": 68, "Te": 19}, "density_g_per_cm3": 5.063, "youngs_modulus_gpa": 57.499, "mean_coordination": 4.176, "mean_bond_length_angstrom": 1.876, "formation_energy_ev_per_atom": -1.361, "bulk_modulus_gpa": 36.9, "shear_modulus_gpa": 23.179, "failures": [], "structure_from_the_learned_potential": {"cubic_cell_side_angstrom": 11.387, "positions_angstrom": {"Ge": [[1.028, 6.146, 5.386], [10.623, 4.265, 3.81], [6.952, 1.946, 7.326], [7.527, 0.454, 4.692], [3.756, 10.058, 11.056], [0.15, 5.49, 1.258], [1.367, 5.458, 9.821], [1.303, 7.968, 2.913], [4.191, 4.79, 11.133], [7.179, 5.707, 0.168], [1.897, 2.946, 7.863], [0.726, 11.384, 0.459], [10.702, 6.698, 7.861], [5.444, 2.575, 4.86], [3.214, 9.989, 6.769]], "O": [[6.681, 0.923, 8.667], [10.821, 4.075, 2.083], [11.21, 5.63, 6.545], [3.748, 5.422, 1.285], [6.837, 10.48, 5.499], [7.299, 3.647, 7.626], [0.656, 7.657, 4.532], [1.963, 0.355, 1.796], [2.899, 0.306, 4.32], [0.28, 9.025, 1.967], [10.31, 2.719, 4.525], [1.373, 6.393, 2.165], [2.918, 8.628, 3.077], [10.563, 0.597, 6.105], [8.091, 1.448, 6.065], [11.21, 10.636, 8.432], [10.171, 6.536, 1.02], [9.11, 9.065, 1.042], [4.278, 10.916, 7.841], [8.746, 0.379, 3.456], [5.767, 8.93, 3.489], [6.848, 3.632, 4.837], [0.842, 3.81, 8.954], [3.233, 8.378, 7.468], [3.2, 3.935, 7.237], [4.455, 2.998, 11.148], [11.019, 6.097, 9.451], [6.429, 6.244, 7.918], [1.898, 6.42, 8.251], [8.459, 8.622, 4.403], [3.839, 3.012, 4.455], [4.766, 9.678, 1.039], [4.146, 9.618, 5.327], [0.114, 8.187, 7.415], [7.645, 5.219, 1.854], [5.149, 5.113, 5.969], [4.377, 0.254, 10.523], [0.362, 10.872, 4.007], [0.633, 1.554, 10.97], [0.919, 2.597, 6.441], [8.992, 9.971, 7.414], [2.486, 1.461, 8.528], [6.1, 1.198, 3.917], [5.309, 3.494, 2.349], [3.136, 4.857, 9.783], [10.878, 10.397, 10.972], [9.156, 1.695, 11.324], [5.371, 1.921, 6.506], [3.837, 8.732, 9.932], [0.849, 4.782, 4.288], [1.6, 10.544, 6.6], [9.342, 5.421, 4.131], [7.716, 3.949, 11.129], [2.017, 10.271, 11.174], [8.966, 6.78, 7.62], [0.916, 4.636, 11.366], [8.168, 6.464, 10.279], [2.774, 2.977, 2.063], [10.765, 0.342, 1.761], [2.758, 6.155, 5.683], [6.542, 1.578, 0.858], [1.841, 7.063, 10.656], [6.8, 9.361, 10.412], [6.845, 6.57, 4.169], [9.485, 8.701, 9.681], [6.819, 7.416, 1.137], [10.198, 1.741, 8.759], [5.646, 5.628, 10.71]], "Te": [[8.058, 2.713, 1.133], [10.573, 8.411, 0.013], [10.383, 2.386, 6.496], [4.462, 1.157, 8.811], [3.761, 5.766, 7.295], [8.325, 6.691, 2.972], [10.624, 2.685, 10.318], [6.855, 9.313, 0.847], [3.608, 4.422, 2.99], [11.038, 10.008, 6.597], [7.053, 5.042, 6.239], [4.627, 1.972, 1.34], [10.145, 10.393, 2.953], [2.083, 8.293, 9.149], [1.417, 1.064, 3.496], [4.107, 10.085, 3.463], [7.588, 7.511, 8.782], [6.745, 8.562, 5.124], [9.416, 10.622, 9.162]]}}, "structure_relaxed_by_dft": {"cubic_cell_side_angstrom": 11.471, "positions_angstrom": {"Ge": [[1.042, 6.205, 5.432], [10.708, 4.303, 3.855], [6.963, 1.922, 7.365], [7.589, 0.455, 4.717], [3.788, 10.151, 11.129], [0.153, 5.531, 1.274], [1.389, 5.506, 9.898], [1.309, 8.024, 2.931], [4.217, 4.798, 11.19], [7.214, 5.788, 0.191], [1.881, 2.981, 7.932], [0.723, 11.452, 0.463], [10.795, 6.781, 7.929], [5.489, 2.575, 4.879], [3.199, 10.051, 6.826]], "O": [[6.661, 0.899, 8.711], [10.916, 4.112, 2.119], [11.309, 5.701, 6.608], [3.721, 5.403, 1.264], [6.874, 10.56, 5.513], [7.284, 3.639, 7.673], [0.672, 7.716, 4.564], [1.94, 0.365, 1.807], [2.903, 0.296, 4.324], [0.289, 9.097, 1.988], [10.382, 2.762, 4.596], [1.376, 6.442, 2.187], [2.945, 8.665, 3.097], [10.632, 0.604, 6.176], [8.133, 1.442, 6.112], [11.313, 10.709, 8.487], [10.25, 6.58, 1.029], [9.188, 9.117, 1.029], [4.251, 11.028, 7.878], [8.843, 0.387, 3.504], [5.791, 9.003, 3.534], [6.871, 3.674, 4.89], [0.84, 3.86, 9.038], [3.246, 8.454, 7.564], [3.159, 3.987, 7.257], [4.508, 2.999, 11.202], [11.134, 6.181, 9.525], [6.514, 6.261, 8.002], [1.93, 6.48, 8.325], [8.506, 8.736, 4.404], [3.894, 3.018, 4.437], [4.834, 9.794, 1.023], [4.142, 9.684, 5.377], [0.104, 8.273, 7.439], [7.713, 5.288, 1.884], [5.183, 5.138, 6.066], [4.389, 0.263, 10.542], [0.354, 11.01, 4.007], [0.611, 1.552, 11.061], [0.884, 2.618, 6.518], [9.121, 10.003, 7.507], [2.49, 1.492, 8.589], [6.185, 1.224, 3.917], [5.351, 3.529, 2.297], [3.154, 4.86, 9.837], [10.982, 10.44, 11.035], [9.223, 1.774, 11.405], [5.387, 1.9, 6.519], [3.858, 8.794, 10.023], [0.853, 4.829, 4.339], [1.579, 10.589, 6.609], [9.423, 5.474, 4.152], [7.755, 4.016, 11.236], [2.045, 10.36, 11.264], [9.045, 6.807, 7.718], [0.927, 4.694, 11.452], [8.209, 6.518, 10.362], [2.835, 2.949, 2.068], [10.813, 0.308, 1.743], [2.779, 6.221, 5.743], [6.617, 1.63, 0.846], [1.918, 7.098, 10.728], [6.869, 9.41, 10.5], [6.936, 6.64, 4.21], [9.616, 8.742, 9.763], [6.845, 7.474, 1.136], [10.305, 1.775, 8.852], [5.672, 5.669, 10.818]], "Te": [[8.123, 2.776, 1.127], [10.659, 8.458, 0.038], [10.447, 2.388, 6.555], [4.467, 1.172, 8.845], [3.764, 5.792, 7.346], [8.399, 6.73, 3.012], [10.728, 2.712, 10.4], [6.905, 9.365, 0.842], [3.651, 4.411, 2.963], [11.103, 10.081, 6.658], [7.078, 5.041, 6.314], [4.702, 1.984, 1.306], [10.233, 10.493, 2.991], [2.119, 8.338, 9.25], [1.451, 1.086, 3.508], [4.121, 10.114, 3.517], [7.653, 7.526, 8.842], [6.812, 8.641, 5.145], [9.547, 10.651, 9.256]]}}, "run_times": ["melt and quench on the learned potential PET-MAD-S 1.6 (with VASP's single points, to correct its pressure), 6 runs (102 atoms): 8,088 to 11,923 s each on 4 vCPUs (AMD EPYC).", "r²SCAN+rVV10 relaxation in VASP, 6 runs (102 atoms): 721 to 1,870 s each on 16 vCPUs (AMD EPYC, Intel Xeon).", "r²SCAN response to a field in VASP, 4 runs (102 atoms): 2,164 to 2,765 s each on 16 vCPUs (AMD EPYC).", "r²SCAN+rVV10 force constants in VASP, 4 runs (102 atoms): 874 to 1,802 s each on 16 vCPUs (AMD EPYC, Intel Xeon).", "r²SCAN+rVV10 elastic constants in VASP, 6 runs (102 atoms): 2,130 to 4,126 s each on 16 vCPUs (AMD EPYC).", "HSE06 levels in VASP, 4 runs (102 atoms): 260 to 365 s each on 16 vCPUs (AMD EPYC, Intel Xeon).", "r²SCAN optical spectrum in VASP, 4 runs (102 atoms): 451 to 1,703 s each on 16 vCPUs (AMD EPYC, Intel Xeon).", "r²SCAN response to a field in VASP (again, by damped steps, as the Born charges had missed their sum rule) (102 atoms): 5,111 s on 16 vCPUs (AMD EPYC)."]}